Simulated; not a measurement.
{"series": "Responses to fields and strains: ZrO2 with 2n Sc on cation sites and n anion vacancies, in a cell of 32 formula units, as a (111) film at +2% strain", "what_changes": "the number n", "about": "These values are gathered from the members' own records, and the series may have further members that aren't given here. A pair of members is compared in the methods that have both. The methods disagree on it if two put it in opposite orders, each by more than any stated margin, and it's otherwise too close to tell if one is within that margin. Signs are counted likewise. A percentage is null where the mean size is within the margin. Agreement between methods doesn't show that they're right.", "quantities": [{"quantity": "the polar phase's static permittivity normal to the film", "methods_and_checks": ["DFT, for one domain at 0 K, from structures that the learned potential PET-MAD proposed. Each functional has its own relaxations. Against measurements, the static permittivity of stress-free cells in r²SCAN+rVV10 had errors of −31 to +145% (8 values) in HfO2 and its alloys and −11 to +27% (6 values) in ZrO2 and its alloys."], "members": [{"member": "n = 0 (Zr32O64)", "r²SCAN+rVV10": 26.5, "r²SCAN": 27.6, "PBEsol": 27.9, "LDA": 25.9}, {"member": "n = 1 (Zr30Sc2O63)", "r²SCAN+rVV10": 27.4, "r²SCAN": 28.4, "PBEsol": 28.9, "LDA": 27.5}, {"member": "n = 2 (Zr28Sc4O62)", "note": "No value in r²SCAN+rVV10. It relaxed to a structure nearer to the tetragonal phase."}], "agreement": {"margin": 0.3, "all methods": {"on_each_member's_sign": {"agree": 2, "disagree": 0}, "on_each_pair's_order": {"agree": 1, "disagree": 0}}, "r²SCAN against r²SCAN+rVV10": {"on_each_member's_sign": {"agree": 2, "disagree": 0}, "on_each_pair's_order": {"agree": 1, "disagree": 0}, "mean_difference": 1.05, "mean_absolute_difference_as_percent_of_the_mean_size": 3.9, "mean_absolute_difference_in_changes_between_members_as_percent_of_their_mean_size": 11.1}, "PBEsol against r²SCAN+rVV10": {"on_each_member's_sign": {"agree": 2, "disagree": 0}, "on_each_pair's_order": {"agree": 1, "disagree": 0}, "mean_difference": 1.45, "mean_absolute_difference_as_percent_of_the_mean_size": 5.4, "mean_absolute_difference_in_changes_between_members_as_percent_of_their_mean_size": 11.1}, "LDA against r²SCAN+rVV10": {"on_each_member's_sign": {"agree": 2, "disagree": 0}, "on_each_pair's_order": {"agree": 1, "disagree": 0}, "mean_difference": -0.25, "mean_absolute_difference_as_percent_of_the_mean_size": 1.3, "mean_absolute_difference_in_changes_between_members_as_percent_of_their_mean_size": 77.8}}}, {"quantity": "the polar phase's e33, in C/m²", "methods_and_checks": ["DFT, for one domain at 0 K, from structures that the learned potential PET-MAD proposed. Each functional has its own relaxations. Signs are for an axis along the polarisation, as counted from the fluorite structure. This quantity wasn't checked against measurements in HfO2 or ZrO2."], "members": [{"member": "n = 0 (Zr32O64)", "r²SCAN+rVV10": -1.62, "r²SCAN": -1.57, "PBEsol": -1.53, "LDA": -1.61}, {"member": "n = 1 (Zr30Sc2O63)", "r²SCAN+rVV10": -1.33, "r²SCAN": -1.35, "PBEsol": -1.29, "LDA": -1.31}, {"member": "n = 2 (Zr28Sc4O62)", "note": "No value in r²SCAN+rVV10. It relaxed to a structure nearer to the tetragonal phase."}], "agreement": {"margin": 0.015, "all methods": {"on_each_member's_sign": {"agree": 2, "disagree": 0}, "on_each_pair's_order": {"agree": 1, "disagree": 0}}, "r²SCAN against r²SCAN+rVV10": {"on_each_member's_sign": {"agree": 2, "disagree": 0}, "on_each_pair's_order": {"agree": 1, "disagree": 0}, "mean_difference": 0.015, "mean_absolute_difference_as_percent_of_the_mean_size": 2.4, "mean_absolute_difference_in_changes_between_members_as_percent_of_their_mean_size": 24.1}, "PBEsol against r²SCAN+rVV10": {"on_each_member's_sign": {"agree": 2, "disagree": 0}, "on_each_pair's_order": {"agree": 1, "disagree": 0}, "mean_difference": 0.065, "mean_absolute_difference_as_percent_of_the_mean_size": 4.4, "mean_absolute_difference_in_changes_between_members_as_percent_of_their_mean_size": 17.2}, "LDA against r²SCAN+rVV10": {"on_each_member's_sign": {"agree": 2, "disagree": 0}, "on_each_pair's_order": {"agree": 1, "disagree": 0}, "mean_difference": 0.015, "mean_absolute_difference_as_percent_of_the_mean_size": 1.0, "mean_absolute_difference_in_changes_between_members_as_percent_of_their_mean_size": 3.4}}}, {"quantity": "the polar phase's d33 with its plane clamped, in pm/V", "methods_and_checks": ["DFT, for one domain at 0 K, from structures that the learned potential PET-MAD proposed. Each functional has its own relaxations. Signs are for an axis along the polarisation, as counted from the fluorite structure. This quantity wasn't checked against measurements in HfO2 or ZrO2."], "members": [{"member": "n = 0 (Zr32O64)", "r²SCAN+rVV10": -1.13, "r²SCAN": -1.21, "PBEsol": -0.85, "LDA": -0.52}, {"member": "n = 1 (Zr30Sc2O63)", "r²SCAN+rVV10": 1.16, "r²SCAN": 1.23, "PBEsol": 1.52, "LDA": 2.01}, {"member": "n = 2 (Zr28Sc4O62)", "note": "No value in r²SCAN+rVV10. It relaxed to a structure nearer to the tetragonal phase."}], "agreement": {"margin": 0.05, "all methods": {"on_each_member's_sign": {"agree": 2, "disagree": 0}, "on_each_pair's_order": {"agree": 1, "disagree": 0}}, "r²SCAN against r²SCAN+rVV10": {"on_each_member's_sign": {"agree": 2, "disagree": 0}, "on_each_pair's_order": {"agree": 1, "disagree": 0}, "mean_difference": -0.005, "mean_absolute_difference_as_percent_of_the_mean_size": 6.6, "mean_absolute_difference_in_changes_between_members_as_percent_of_their_mean_size": 6.6}, "PBEsol against r²SCAN+rVV10": {"on_each_member's_sign": {"agree": 2, "disagree": 0}, "on_each_pair's_order": {"agree": 1, "disagree": 0}, "mean_difference": 0.32, "mean_absolute_difference_as_percent_of_the_mean_size": 27.9, "mean_absolute_difference_in_changes_between_members_as_percent_of_their_mean_size": 3.5}, "LDA against r²SCAN+rVV10": {"on_each_member's_sign": {"agree": 2, "disagree": 0}, "on_each_pair's_order": {"agree": 1, "disagree": 0}, "mean_difference": 0.73, "mean_absolute_difference_as_percent_of_the_mean_size": 63.8, "mean_absolute_difference_in_changes_between_members_as_percent_of_their_mean_size": 10.5}}}, {"quantity": "the tetragonal phase's static permittivity normal to the film, with its fourfold axis at about 55° to the film's normal", "methods_and_checks": ["DFT, for one domain at 0 K, from structures that the learned potential PET-MAD proposed. Each functional has its own relaxations. Against measurements, the static permittivity of stress-free cells in r²SCAN+rVV10 had errors of −31 to +145% (8 values) in HfO2 and its alloys and −11 to +27% (6 values) in ZrO2 and its alloys."], "members": [{"member": "n = 0 (Zr32O64)", "r²SCAN+rVV10": 32.8, "r²SCAN": 33.8, "PBEsol": 34.2, "LDA": 31.1}, {"member": "n = 1 (Zr30Sc2O63)", "note": "In every method the tetragonal cell has distorted with the cell's own period, and only 46 to 69% of the Hf and Zr that could have eight bonds keep them. That can halve its permittivity.", "r²SCAN+rVV10": 27.6, "r²SCAN": 27.6, "PBEsol": 28.3, "LDA": 27.8}, {"member": "n = 2 (Zr28Sc4O62)", "note": "In every method the tetragonal cell has distorted with the cell's own period, and only 29 to 67% of the Hf and Zr that could have eight bonds keep them. That can halve its permittivity.", "r²SCAN+rVV10": 25.5, "r²SCAN": 25.8, "PBEsol": 26.6, "LDA": 25.8}], "agreement": {"margin": 0.3, "all methods": {"on_each_member's_sign": {"agree": 3, "disagree": 0}, "on_each_pair's_order": {"agree": 3, "disagree": 0}}, "r²SCAN against r²SCAN+rVV10": {"on_each_member's_sign": {"agree": 3, "disagree": 0}, "on_each_pair's_order": {"agree": 3, "disagree": 0}, "mean_difference": 0.433, "mean_absolute_difference_as_percent_of_the_mean_size": 1.5, "mean_absolute_difference_in_changes_between_members_as_percent_of_their_mean_size": 13.7}, "PBEsol against r²SCAN+rVV10": {"on_each_member's_sign": {"agree": 3, "disagree": 0}, "on_each_pair's_order": {"agree": 3, "disagree": 0}, "mean_difference": 1.07, "mean_absolute_difference_as_percent_of_the_mean_size": 3.7, "mean_absolute_difference_in_changes_between_members_as_percent_of_their_mean_size": 9.6}, "LDA against r²SCAN+rVV10": {"on_each_member's_sign": {"agree": 3, "disagree": 0}, "on_each_pair's_order": {"agree": 3, "disagree": 0}, "mean_difference": -0.4, "mean_absolute_difference_as_percent_of_the_mean_size": 2.6, "mean_absolute_difference_in_changes_between_members_as_percent_of_their_mean_size": 27.4}}}, {"quantity": "the monoclinic phase's static permittivity normal to the film, with its long axis (when stress-free) at about 55° to the film's normal, its twofold axis at about 55° to the film's normal and the normal within its obtuse angle", "methods_and_checks": ["DFT, for one domain at 0 K, from structures that the learned potential PET-MAD proposed. Each functional has its own relaxations. Against measurements, the static permittivity of stress-free cells in r²SCAN+rVV10 had errors of −31 to +145% (8 values) in HfO2 and its alloys and −11 to +27% (6 values) in ZrO2 and its alloys."], "members": [{"member": "n = 0 (Zr32O64)", "r²SCAN+rVV10": 22.0, "r²SCAN": 22.4, "PBEsol": 22.8, "LDA": 21.4}, {"member": "n = 1 (Zr30Sc2O63)", "r²SCAN+rVV10": 21.7, "r²SCAN": 22.0, "PBEsol": 22.4, "LDA": 21.0}, {"member": "n = 2 (Zr28Sc4O62)", "r²SCAN+rVV10": 21.7, "r²SCAN": 22.1, "PBEsol": 22.5, "LDA": 21.2}], "agreement": {"margin": 0.2, "all methods": {"on_each_member's_sign": {"agree": 3, "disagree": 0}, "on_each_pair's_order": {"agree": 1, "disagree": 0, "too_close_to_tell": 2}}, "r²SCAN against r²SCAN+rVV10": {"on_each_member's_sign": {"agree": 3, "disagree": 0}, "on_each_pair's_order": {"agree": 2, "disagree": 0, "too_close_to_tell": 1}, "mean_difference": 0.367, "mean_absolute_difference_as_percent_of_the_mean_size": 1.7, "mean_absolute_difference_in_changes_between_members_as_percent_of_their_mean_size": 33.3}, "PBEsol against r²SCAN+rVV10": {"on_each_member's_sign": {"agree": 3, "disagree": 0}, "on_each_pair's_order": {"agree": 2, "disagree": 0, "too_close_to_tell": 1}, "mean_difference": 0.767, "mean_absolute_difference_as_percent_of_the_mean_size": 3.5, "mean_absolute_difference_in_changes_between_members_as_percent_of_their_mean_size": 33.3}, "LDA against r²SCAN+rVV10": {"on_each_member's_sign": {"agree": 3, "disagree": 0}, "on_each_pair's_order": {"agree": 1, "disagree": 0, "too_close_to_tell": 2}, "mean_difference": -0.6, "mean_absolute_difference_as_percent_of_the_mean_size": 2.8, "mean_absolute_difference_in_changes_between_members_as_percent_of_their_mean_size": 66.7}}}]}